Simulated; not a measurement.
{"formula": "PbCl2", "space_group": "Pnma", "property": "spin–orbit splittings at the band edges", "method": {"name": "r²SCAN with spin–orbit coupling", "program": "dft", "known_error": "In our tests on 11 semiconductors with no atom heavier than tellurium, r²SCAN's split-off energies were typically 5% under the measured ones (in Carrier and Wei, arXiv:cond-mat/0403409), while its gaps are usually too narrow, and its spin splittings have had only one test against measurement (Sakano et al., arXiv:1205.3005)."}, "notes": ["The bands, and so the gap, were made self-consistent with spin–orbit coupling, with no atom moved.", "The crystal has an inversion, which with time reversal keeps every level twofold, so no band's spins are split.", "The ground state's gap with the coupling is from another run, whose band edges were sought in another way.", "Coordinates of k are in the reciprocal axes of the conventional cell.", "The remaining notes are on the crystal's structure and ground state.", "Without spin–orbit coupling, the gap in r²SCAN+rVV10 of a halide of Tl or Pb is typically about 10% too narrow.", "With spin–orbit coupling a gap in r²SCAN+rVV10 is usually too narrow, so it needn't be nearer the real one than the gap without."], "structure": {"cell": {"a": 7.564, "b": 4.52, "c": 9.05}, "sites": [["Pb", "4c", 0.2382, 0.25, 0.0966], ["Cl", "4c", 0.0207, 0.25, 0.8382], ["Cl", "4c", 0.1422, 0.25, 0.4247]], "relaxed_in": "r²SCAN+rVV10", "starting_structure": "a measured one from the Crystallography Open Database"}, "values": {"r²SCAN_gap_without_the_coupling_eV": 4.3, "r²SCAN_gap_with_the_coupling_eV": 3.58, "valence_top_at": "near k = (0, 0.46, 0)", "conduction_bottom_at": "Γ", "valence_spin_splitting_meV": 0, "valence_spin_splitting_coefficient_α_eV_Å": 0, "conduction_spin_splitting_meV": 0, "conduction_spin_splitting_coefficient_α_eV_Å": 0}, "measured": ["The measured band gap is 4.86 eV, at an unstated temperature, from optical spectra, on microcrystals embedded in NaCl, taken here to be of the form with space group Pnma (Zaldo et al., The Journal of Chemical Physics, 1985).", "A measured gap includes the effects of vibrations and of spin–orbit coupling, which usually narrow it, and an optical one is lower again by the exciton's binding. Where the gap is indirect, a value that isn't said to be direct or indirect may be the lowest direct gap.", "Measured: band gap 4.86 eV (orthorhombic, 5 K, from n=1 and n=2 excitons, assumed hydrogenic, exciton series)."], "ground_state": {"method": "r²SCAN+rVV10", "program": "dft", "energy_above_hull_meV_per_atom": 0, "magnetic_order": "none"}, "notes_on_the_results": {"notes": ["Without the coupling, neither edge is a threefold level that lies clear of the other bands, so no split-off energy is given."]}, "run_times": {"this_property": ["r²SCAN single point, 2 runs (12 atoms): 5 s (45 k-points) and 9 s (120 k-points) on 4 vCPUs (AMD EPYC).", "r²SCAN single point with band energies, 3 runs (12 atoms, 45 k-points): from 5 s (bands at 59 k-points) to 7 s (bands at 69 k-points) on 16 vCPUs (AMD EPYC), summing to 18 s.", "r²SCAN single point with band energies (12 atoms, 45 k-points, bands at 10 k-points): 6 s on 4 vCPUs (AMD EPYC).", "r²SCAN+SOC single point with band energies (12 atoms, 45 k-points, with a search for the band edges over many further k-points): 15 s on 16 vCPUs (AMD EPYC).", "Together these used 10 vCPU-minutes."]}}